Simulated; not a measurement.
{"formula": "ZnTa2(P2O7)3", "space_group": "P2_1/c", "property": "vacancy", "of": {"defect": "Zn vacancy", "charge": 0}, "method": {"name": "r²SCAN supercell, relaxed in a fixed cell", "program": "dft", "known_error": "In 25 pure metals the vacancy's energy was 0.3 eV from the measured one on average and up to 1.1 eV off, and five vacancies other than O's in compounds with a gap were 0.2 to 1.1 eV too low; no alloy or metallic compound was checked, and of magnetic compounds only two oxides, whose O vacancies were 0.3 and 0.9 eV too high."}, "notes": ["It is in a supercell of 120 atoms that repeats every 10.3 Å.", "In the compound the chemical potential of Zn is at most its element's, and wherever it is lower, the vacancy costs less by as much.", "Only the neutral defect was calculated, though in a crystal with a gap a charged one may cost less.", "The values leave out spin–orbit coupling.", "The remaining notes are on the crystal's structure and ground state.", "In a wide-gap oxide of Ti, V, Nb, Ta, Mo or W, the gap in r²SCAN is typically 0 to 15% below the measured edge of absorption, by our tests.", "With spin–orbit coupling a gap in r²SCAN is usually too narrow, so it needn't be nearer the real one than the gap without."], "caution": "Some of these results are doubtful; see the notes after them.", "structure": {"cell": {"a": 6.539, "b": 7.908, "c": 16.585, "beta": 112.21}, "sites": [["Zn", "2a", 0, 0, 0], ["Ta", "4e", 0.2946, 0.0231, 0.3332], ["P", "4e", 0.1809, 0.6031, 0.3383], ["P", "4e", 0.206, 0.1168, 0.5194], ["P", "4e", 0.446, 0.6077, 0.6646], ["O", "2c", 0, 0, 0.5], ["O", "4e", -0.0074, 0.0775, 0.2553], ["O", "4e", 0.1392, 0.4996, 0.404], ["O", "4e", 0.1697, 0.2155, 0.05], ["O", "4e", 0.2035, 0.7049, 0.8558], ["O", "4e", 0.2421, 0.1146, 0.4327], ["O", "4e", 0.2729, 0.6354, 0.5779], ["O", "4e", 0.3576, 0.576, 0.737], ["O", "4e", 0.3874, 0.245, 0.3059], ["O", "4e", 0.399, 0.022, 0.5878], ["O", "4e", 0.4092, 0.5573, 0.3297]], "relaxed_in": "r²SCAN", "starting_structure": "a guess, made by putting other elements into another crystal's structure, and relaxing or resizing it with learned potentials"}, "values": {"formation_energy_with_its_atom_put_in_its_element_eV": 9.27, "the_same_with_no_atom_moved_eV": 9.7, "element_as": "hcp Zn (space group P6_3/mmc)", "change_of_net_moment_muB": 2.0}, "ground_state": {"method": "r²SCAN", "program": "dft", "energy_above_hull_meV_per_atom": 0, "magnetic_order": "none"}, "notes_on_the_results": {"notes": ["Relaxing moves the nearest atoms: 6 O by between 0.04 Å inwards and 0.25 Å outwards. The distances that shorten by 0.4 Å or more, to under 3.6 Å, are 2 O–P from 3.29 to 2.86 Å, 2 O–O from 2.85 to 2.44 Å, 2 O–P from 4.04 to 3.54 Å, 2 O–O from 3.69 to 3.27 Å and 4 O–O from 3.87 to 3.41 Å.", "The crystal's gap in r²SCAN is 3.87 eV, and the vacancy leaves 2.0 empty states in it, about 0.8 eV above the valence band.", "Many real oxides, nitrides and halides trap a hole on one or two anions beside a cation's vacancy, and a functional without exact exchange tends to spread it. So such a vacancy's empty levels may lie much deeper in the gap, and nothing here shows that it is a shallow acceptor.", "A learned potential (PET-OMat) gave DFT its first guess, and found no other low minimum by pushing the atoms around this vacancy. From the undistorted crystal, DFT reached the same energy. Four further starting structures for DFT had a new bond between two of the vacancy's anions. Those gave no clearly lower form. Also relaxed: the same site from a starting structure with bonded anions, 0.18 eV higher (its largest move is O's 0.40 Å).", "The remaining notes are on the crystal's structure and ground state.", "The ground state's band edges weren't searched for again with spin–orbit coupling, so its gap with that may be too wide."]}, "run_times": {"this_property": ["The learned potential PET-OMat, relaxations of a supercell with a vacancy (119 atoms, 1 defect position): 5.7 min on 16 vCPUs (Intel Xeon).", "r²SCAN relaxation in a fixed cell, 13 runs (4 k-points): from 39 s (120 atoms, 9 steps) to 3.6 min (119 atoms, spin-polarised, 14 steps) on 16 vCPUs, summing to 28 min.", "r²SCAN single point, 29 runs: from 13 s (60 atoms, 32 k-points) to 1.8 min (119 atoms, 4 k-points, spin-polarised) on 16 vCPUs, summing to 23 min.", "Together these used 15 vCPU-hours.", "Its runs, timed or not, include those on the perfect crystal, but not any shared ones behind its element's energy."]}}